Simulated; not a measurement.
{"title": "Selective deposition: binding and first reactions of TiI₄ [titanium tetraiodide] on bare TiN(100)", "notation": "A star marks what is bound to the surface.", "series": [{"series": "Selective deposition: TiI₄ [titanium tetraiodide] on each surface", "what_changes": "the surface"}, {"series": "Selective deposition: each precursor on bare TiN(100)", "what_changes": "the precursor"}], "method": {"slab": "The slab was cut from the bulk crystal, with 4 atomic layers. The lowest 2 are held at the bulk's places. For this record DFT relaxed all but the 52 held atoms of the slab's 104 (Ti₅₂N₅₂), in a periodic cell of 10.77 by 10.77 Å at 90° (1.16 nm²) that is 25 Å high.", "dft": "Plane-wave PAW DFT, with a cutoff of 510 eV (around which the plane waves fade out), a 3×3 mesh of k-points centred on Γ, Gaussian smearing of 0.2 eV and a dipole correction. Each gas is one molecule in a box, at the same cutoff. Structures were converged on r²SCAN+rVV10's own forces, to 0.03 eV/Å unless a doubt says otherwise, by our optimiser, in which a learned potential only chooses the next point. Each energy is then a single point with a search for lower electronic states, magnetic ones included. The values in optB88-vdW, rev-vdW-DF2 and RPBE are such single points on r²SCAN+rVV10's structures, and not those methods' own minima or saddles. RPBE has no dispersion term, so can put a state that dispersion binds, as it does a large adsorbed molecule, far too high.", "search_for_poses": "Poses of the whole molecule were proposed by the learned potential PET-MAD-S 1.6.0 and another learned potential, from 208 starts and by brief heating. DFT relaxed 1 of the lowest. The bound state is the lowest that stayed whole, of those and of the reactions' own starts, and a lower one may exist.", "search_for_reactions": "The sorts of reaction were chosen by rule, from the molecule's groups and the face's sites. Each was searched with the potential PET-MAD (PET-MAD-S 1.6, learned from r²SCAN without spin), with D3(BJ) added, from many docked starts at a few sites of each kind and from the lowest poses, by climbing from half-made bonds and by driving them. DFT followed the likeliest paths of the likeliest sorts, going by their tops and by how firmly their products are held. A product is its own path's, and a lower one may lie at another site. A saddle has a negative curvature in DFT, and was followed down on both sides. No barrier was searched for between the gas, the bound state and a path's own start. A lower path, or another reaction altogether, may exist.", "warnings": "The optimiser's points go through the program's interface for dynamics, which can warn of a trajectory's energy whenever the search jumps to an unrelated structure. A real change of electronic state at a given structure shows against its single point, and is then listed as a doubt.", "states": "All of these are r²SCAN+rVV10's, unless a key names another method. An atom's number is its place in the cell, and a bonded neighbour is any atom within about 1.3 times the sum of the covalent radii, which at a saddle can be a mere contact. Energies count from the surface before the step, with any arriving gas far away. An imaginary wavenumber is from DFT's curvature along a direction that the optimiser's model gave, so its size is a lower limit. Atoms' moments are Hirshfeld's. Where a molecule has no bound empty level, its LUMO is a state of its box. A d band's centre is taken from 10 eV below the Fermi level to 5 eV above. The dipole is the whole cell's, and is positive where its positive end is on top. Lists of vibrations hold the other atoms still, and so can give a smaller imaginary one. Positions are those of the molecule and the atoms that hold it, with the vacuum along +z."}, "known_errors": ["This method's transition states missed our check against measurements: r²SCAN+rVV10 put 18 of 19, mostly of small molecules on silicon and metals, lower against the gas than experiments do, and was off by 0.38 eV on average (76% of their mean size, or 3.7 decades in a rate at 250 °C), and rev-vdW-DF2 by 0.30 eV (59%). A second check judged r²SCAN+rVV10's mean errors by pass marks that we fixed beforehand. Its measurements are mostly of small molecules, and its desorptions mostly of weakly bound ones, near 200 K. The 55 free-energy barriers to desorption from metals were 22% off, mostly too high, which passes, but is no better than guessing one value for all (rev-vdW-DF2 was 30% off, mostly too low, and misses). Without Au and Ag r²SCAN+rVV10's error is 32%, which would miss. The 31 on bare oxides and graphite were 18% off, which passes (rev-vdW-DF2 was 29% off, and misses). The 20 prefactors of desorption were 1.5 decades off, mostly too high, which only just passes, but is no better than guessing one value for all. The 16 free-energy barriers to a first reaction on metals were 26% off, mostly too low, which misses (rev-vdW-DF2 was 26% off, mostly too low, and misses). The 14 free-energy barriers to a layer's decomposition on metals were 51% off, mostly too high, which misses, and is no better than guessing one value for all (rev-vdW-DF2 was 50% off, and misses). The worst was four times too high, in a perfect layer that left its fragments no free site, and 3 more layers gave no value. The 10 chances that a precursor reacts at a collision were 4.2 decades off, too high in 8, which misses, and is no better than guessing one value for all (rev-vdW-DF2 was 4.0 decades off, too high in 8, and misses). About half of those references are our estimates from the dose that saturates a face, whereas the calculation is for its best site. The 12 chances that H₂ or CH₄ reacts at a collision with a metal were 1.6 decades off, too high in 12, which passes (rev-vdW-DF2 was 1.0 decades off, too high in 10, and passes). The 43 full layers' densities were 27% off, which misses. On metals the outcome was right for 42 of 43 molecules that react on heating, and 18 of 27 that leave whole, which misses. Another 5 of its slowest cases hadn't ended. No rate was checked for a precursor of Mo, Ru or Hf, on a native oxide, or for any precursor on a layer.", "In r²SCAN+rVV10, 39 bound states moved by 0.02 eV on average (1% of the binding), and by 0.2 eV at most. The tops of 34 fastest reactions moved by 0.11 eV (11% of the barrier): four were lower by 0.1 to 0.5 eV, and three were higher, the worst by 0.8 and 1.2 eV. Once a slower reaction's top fell by 0.5 eV, which made it the fastest. Both searches share their potentials and their rules for sites, so they can miss the same path.", "Outside the rates, energies are electronic ones, extrapolated to no smearing, with no zero-point, thermal or entropy terms and no spin–orbit coupling. They hold for this slab and coverage, and the slab's size wasn't varied for this case.", "The face is one ideal slab, without steps, defects or impurities other than any that its description names, and it carries one such molecule in each cell.", "These are calculated steps on ideal slabs, and no forecast of whether or where a film grows, even where the methods agree. A rule that we built on such steps called 22 of 50 published cases of selective deposition rightly (44%), where always saying “no selectivity” gets 25."], "binding": {"value": {"quantity": "adsorption energy, which is negative where it binds. With its sign turned it's the barrier to desorption, if none lies in the way of adsorption", "eV": {"r²SCAN+rVV10": -4.49, "optB88-vdW": -4.01, "rev-vdW-DF2": -3.84, "RPBE": -1.82}, "agreement": "The slab's 3 methods with dispersion agree on the sign, and span 0.65 eV, or 14% of r²SCAN+rVV10's value. RPBE, without dispersion, has the same sign as r²SCAN+rVV10."}, "relaxed_poses_above_the_lowest_in_r²SCAN+rVV10_eV": "0.00", "held_by": "1 bond between its Ti and the face's N and 4 bonds between its I and the face's Ti", "shortest_distances_Å": {"its Ti to the face's N": 1.98, "its I to the face's Ti": 2.88}, "its_most_stretched_bond": "Ti–I, by 10%", "states": {"the surface alone": {"bonded_neighbours_Å": {"Ti83": "N70 2.00, N92 2.12, N96 2.12, N104 2.12, N95 2.12", "N92": "Ti80 2.12, Ti83 2.12, Ti84 2.12, Ti79 2.12, Ti58 2.16"}, "bader_charges_e": {"Ti83": 1.84, "N92": -1.78}, "work_function_eV": 2.79, "d_band_centres_from_the_fermi_level_eV": {"Ti83": 0.6}, "dipole_e_Å": -0.14}, "the free molecule": {"bonded_neighbours_Å": {"Ti105": "I109 2.54, I107 2.54, I108 2.54, I106 2.54", "I106": "Ti105 2.54"}, "bader_charges_e": {"Ti105": 1.68, "I106": -0.42}, "homo_lumo_gap_eV": {"r²SCAN+rVV10": 2.63}}, "the bound molecule": {"bonded_neighbours_Å": {"Ti83": "N95 2.07, N70 2.11, N104 2.13, N96 2.14, N92 2.20, I106 2.88", "N92": "Ti105 1.98, Ti58 2.12, Ti79 2.20, Ti84 2.20, Ti83 2.20, Ti80 2.20", "Ti105": "N92 1.98, I109 2.79, I108 2.79, I107 2.79, I106 2.79", "I106": "Ti105 2.79, Ti83 2.88"}, "bader_charges_e": {"Ti83": 1.82, "N92": -1.91, "Ti105": 1.53, "I106": -0.6, "sum over the atoms from the gas": -0.89}, "moments_muB": {"cell": 0.91, "Ti83": 0.0, "N92": -0.01, "Ti105": 0.85, "I106": 0.02}, "work_function_eV": 4.37, "dipole_e_Å": -1.18}}, "vibrations": {"method": "r²SCAN+rVV10, harmonic, with imaginary wavenumbers written as negative", "moving_atoms": "I4NTi", "zero_point_energy_less_the_reactants_eV": 0.02, "wavenumbers_per_cm": [529, 492, 492, 242, 242, 229, 109, 108, 94, 94, 93, 83, 83, 78, 78, 40, 40, 30]}, "positions_Å": "Ti58 0.41 8.70 10.46; N70 0.82 6.64 10.27; Ti79 -1.74 8.27 12.37; Ti80 -0.01 10.85 12.37; Ti83 0.84 6.55 12.37; Ti84 2.56 9.12 12.37; N92 0.41 8.70 12.58; N95 1.25 4.52 12.31; N96 2.92 7.02 12.32; N104 -1.26 6.19 12.32; Ti105 0.41 8.70 14.56; I106 0.93 6.03 15.21; I107 -2.25 8.18 15.21; I108 -0.11 11.37 15.21; I109 3.08 9.22 15.21"}, "reactions": [{"sort": "scission of its Ti–I bond", "equation": "TiI₄ → TiI₃* + I*", "reacting_bonds": {"where_the_path's_search_began": "with only the ligand brought to a Ti atom bonded to five N", "bonds_to_break": ["Ti105–I107"], "pairs_that_the_search_drew_together": ["I107–Ti79"]}, "outcome": "One saddle was found on the path.", "values": [{"quantity": "barrier, from the bound molecule to the highest saddle", "eV": {"r²SCAN+rVV10": 0.75, "optB88-vdW": 0.71, "rev-vdW-DF2": 0.74, "RPBE": 0.64}, "agreement": "The slab's 3 methods with dispersion span 0.04 eV, or 5% of r²SCAN+rVV10's value."}, {"quantity": "energy of the highest saddle, from the reactants apart", "eV": {"r²SCAN+rVV10": -3.74, "optB88-vdW": -3.3, "rev-vdW-DF2": -3.1, "RPBE": -1.18}, "agreement": "The slab's 3 methods with dispersion agree on the sign, and span 0.64 eV, or 17% of r²SCAN+rVV10's value. RPBE, without dispersion, has the same sign as r²SCAN+rVV10."}, {"quantity": "reaction energy with all the products on the surface, from the reactants apart", "eV": {"r²SCAN+rVV10": -3.81, "optB88-vdW": -3.34, "rev-vdW-DF2": -3.14, "RPBE": -1.26}, "agreement": "The slab's 3 methods with dispersion agree on the sign, and span 0.67 eV, or 18% of r²SCAN+rVV10's value. RPBE, without dispersion, has the same sign as r²SCAN+rVV10."}], "states": [{"state": "the path's start", "is": "a minimum", "energy_eV": -4.49, "lengths_Å": {"Ti105–I107": 2.79, "I107–Ti79": 2.88}, "bonded_neighbours_Å": {"Ti79": "N101 2.07, N66 2.11, N102 2.13, N104 2.14, N92 2.20, I107 2.88", "Ti105": "N92 1.98, I108 2.79, I106 2.79, I109 2.79, I107 2.79", "I107": "Ti105 2.79, Ti79 2.88"}, "bader_charges_e": {"Ti79": 1.82, "Ti105": 1.53, "I107": -0.6, "sum over the atoms from the gas": -0.89}, "moments_muB": {"cell": 0.92, "Ti79": 0.0, "Ti105": 0.85, "I107": 0.02}, "work_function_eV": 4.37, "dipole_e_Å": -1.18, "other_bonds_since_the_reactants": "Ti80–I108, Ti83–I106, Ti84–I109 and N92–Ti105 formed"}, {"state": "the saddle", "is": "a saddle", "energy_eV": -3.74, "lengths_Å": {"Ti105–I107": 4.3, "I107–Ti79": 3.6}, "imaginary_wavenumber_per_cm": 41, "bonded_neighbours_Å": {"Ti79": "N101 2.04, N66 2.04, N104 2.12, N102 2.13, N92 2.22", "Ti105": "N92 1.96, I106 2.69, I108 2.74, I109 2.75", "I107": "Ti91 2.83"}, "bader_charges_e": {"Ti79": 1.8, "Ti105": 1.46, "I107": -0.62, "sum over the atoms from the gas": -0.95}, "moments_muB": {"cell": 1.1, "Ti79": 0.11, "Ti105": 0.92, "I107": 0.0}, "work_function_eV": 4.53, "dipole_e_Å": -1.29, "other_bonds_since_the_reactants": "Ti80–I108, Ti83–I106, Ti84–I109, Ti91–I107 and N92–Ti105 formed"}, {"state": "the path's end", "is": "a minimum", "energy_eV": -3.81, "lengths_Å": {"Ti105–I107": 5.13, "I107–Ti79": 4.22}, "bonded_neighbours_Å": {"Ti79": "N66 2.03, N101 2.04, N104 2.12, N102 2.12, N92 2.21", "Ti105": "N92 1.95, I106 2.68, I108 2.70, I109 2.75", "I107": "Ti91 2.76"}, "bader_charges_e": {"Ti79": 1.78, "Ti105": 1.44, "I107": -0.62, "sum over the atoms from the gas": -0.94}, "moments_muB": {"cell": 1.19, "Ti79": 0.23, "Ti105": 0.85, "I107": 0.01}, "work_function_eV": 4.58, "dipole_e_Å": -1.32, "other_bonds_since_the_reactants": "Ti80–I108, Ti83–I106, Ti84–I109, Ti91–I107 and N92–Ti105 formed"}], "vibrations_at_its_top": {"method": "r²SCAN+rVV10, harmonic, with imaginary wavenumbers written as negative", "moving_atoms": "I4NTi", "zero_point_energy_less_the_reactants_eV": 0.01, "wavenumbers_per_cm": [544, 492, 476, 273, 206, 188, 107, 105, 87, 84, 78, 71, 60, 45, 38, 34, 32, -40]}, "positions_Å": {"the saddle": "N66 9.12 8.29 10.27; Ti79 9.02 8.26 12.31; Ti80 10.74 10.85 12.36; Ti83 11.61 6.54 12.36; Ti84 13.34 9.12 12.38; Ti91 7.45 5.79 12.38; N92 11.19 8.69 12.53; N101 7.02 7.90 12.28; N102 8.66 10.35 12.32; N104 9.53 6.20 12.30; Ti105 11.29 8.64 14.49; I106 11.64 6.09 15.26; I107 7.61 6.50 15.11; I108 10.21 11.03 15.27; I109 13.81 9.46 15.22", "the path's end": "N66 9.12 8.29 10.27; Ti79 9.03 8.27 12.30; Ti80 10.74 10.85 12.35; Ti83 11.60 6.54 12.36; Ti84 13.35 9.12 12.38; Ti91 7.45 5.78 12.41; N92 11.20 8.70 12.50; N101 7.03 7.89 12.34; N102 8.67 10.36 12.32; N104 9.51 6.20 12.31; Ti105 11.33 8.70 14.44; I106 11.34 6.15 15.25; I107 7.16 5.80 15.16; I108 10.28 11.05 15.27; I109 13.90 9.27 15.25"}}], "rates": {"about": "Rates are by transition-state theory, from each named method's energies on r²SCAN+rVV10's structures, with a value for each temperature. The spread is the range of the methods' logarithms. rev-vdW-DF2 and optB88-vdW are close kin, so their agreement shows little. Gases are ideal, with their translation, rigid rotation, symmetry number and spin. Calculated vibrations are r²SCAN+rVV10's harmonic ones, of the whole molecule and of the surface's light atoms that it engages. A small imaginary one counts as real, and any under 50 cm⁻¹ is raised to that. Every site is taken to cover 0.2 nm², to match the calculated one, to ignore its neighbours and to trap each molecule that strikes it while it's empty. Desorption follows from that by detailed balance. “At once” marks a constant over kT/h, about 10¹³ s⁻¹, where this theory fails and no spread is given. A reaction's rate is how fast an unreacted site is converted for good, if that were its only reaction. A product can fall back until its by-product leaves, or until a further step uses it up, which is assumed to take a second. Only the time that a site spends unreacted is counted, so a rate can exceed that step's. The rate includes the wait for a molecule, so it can't exceed the collisions, and methods that all reach that limit may still differ on the barrier. Tunnelling, other conformers and a weakly bound molecule's free gliding are left out, so the spread isn't the whole error. These are single steps on an ideal face, and not rates of growth.", "celsius": [150, 250, 350, 450], "gas_pressure_Pa": 10, "log10_collisions_with_a_site_per_second": [4.0, 4.0, 4.0, 3.9], "the_whole_molecule": {"vibrations": "calculated", "entropy_of_adsorption_J_per_mol_K_at_250_C_and_1_bar": -203, "desorption": {"log10_prefactor_per_second_at_250_C": 18.4, "arrhenius_activation_energy_eV_at_250_C": {"r²SCAN+rVV10": 4.38, "rev-vdW-DF2": 3.73, "optB88-vdW": 3.9}, "log10_rate_constant_per_second": {"r²SCAN+rVV10": [-33.8, -23.8, -17.0, -12.2], "rev-vdW-DF2": [-26.1, -17.6, -11.8, -7.7], "optB88-vdW": [-28.0, -19.1, -13.1, -8.8], "spread": [7.7, 6.2, 5.2, 4.5]}}, "log10_share_of_sites_taken_if_it_did_not_react": {"r²SCAN+rVV10": [0.0, 0.0, 0.0, 0.0], "rev-vdW-DF2": [0.0, 0.0, 0.0, 0.0], "optB88-vdW": [0.0, 0.0, 0.0, 0.0], "spread": [0.0, 0.0, 0.0, 0.0]}}, "reactions": [{"equation": "TiI₄ → TiI₃* + I*", "note": "By r²SCAN+rVV10 at 150 °C its product mostly falls back, so its rate rests on the assumed further step, and would be higher if that is quicker.", "vibrations": "calculated", "over_its_transition_state_from_the_bound_molecule": {"log10_prefactor_per_second_at_250_C": 13.0, "arrhenius_activation_energy_eV_at_250_C": {"r²SCAN+rVV10": 0.75, "rev-vdW-DF2": 0.74, "optB88-vdW": 0.71}, "log10_rate_constant_per_second": {"r²SCAN+rVV10": [4.2, 5.9, 7.0, 7.9], "rev-vdW-DF2": [4.2, 5.9, 7.0, 7.9], "optB88-vdW": [4.6, 6.2, 7.3, 8.1], "spread": [0.4, 0.3, 0.3, 0.2]}}, "log10_reverse_rate_constant_per_second": {"r²SCAN+rVV10": [11.5, 11.6, 11.7, 11.8], "rev-vdW-DF2": [11.8, 11.9, 11.9, 12.0], "optB88-vdW": [11.7, 11.8, 11.9, 11.9], "spread": [0.3, 0.3, 0.2, 0.2]}, "log10_rate_of_first_reaching_its_product_per_site_per_second": {"r²SCAN+rVV10": [3.8, 4.0, 4.0, 3.9], "rev-vdW-DF2": [3.8, 4.0, 4.0, 3.9], "optB88-vdW": [3.9, 4.0, 4.0, 3.9], "spread": [0.1, 0.0, 0.0, 0.0]}, "log10_rate_per_site_per_second": {"r²SCAN+rVV10": [-7.3, -5.7, -4.7, -3.9], "rev-vdW-DF2": [-7.6, -6.0, -4.9, -4.1], "optB88-vdW": [-7.1, -5.6, -4.6, -3.8], "spread": [0.5, 0.4, 0.3, 0.3]}}]}, "run_times": ["placing of the adsorbate's starts, by geometry alone: 2 s on 4 vCPUs (Intel Xeon).", "relaxations with a learned potential, and not DFT, 2 runs (109 atoms): 1 to 17 s each on one shared H100.", "anneals by molecular dynamics, and relaxations with a learned potential, and not DFT, 2 runs (109 atoms): 30 to 57 s each on one shared H100.", "search for poses with the learned potential PET-MAD-S 1.6.0 and D3 (109 atoms): 727 s on 16 vCPUs (AMD EPYC).", "r²SCAN+rVV10 relaxation, with the learned potential PET-MAD choosing the steps, 2 runs (104 to 109 atoms): 114 to 159 s each on 16 vCPUs (AMD EPYC).", "r²SCAN+rVV10 single point, with a search for lower electronic states, 5 runs (104 to 109 atoms): 718 to 3,274 s each on 16 vCPUs (AMD EPYC, Intel Xeon).", "r²SCAN+rVV10 relaxation of a molecule in the DFT code, with the learned potential PET-MAD choosing the steps (5 atoms): 26 s on 8 vCPUs (AMD EPYC).", "r²SCAN+rVV10 single point of a molecule in the DFT code, with a search for lower electronic states (5 atoms): 25 s on 8 vCPUs (AMD EPYC).", "r²SCAN+rVV10 relaxation, with the learned potential PET-MAD choosing the steps (109 atoms): 403 s on 32 vCPUs (AMD EPYC).", "r²SCAN+rVV10 single point, with a search for lower electronic states, 4 runs (109 atoms): 293 to 472 s each on 32 vCPUs (AMD EPYC, Intel Xeon).", "search for the step's paths with the learned potential PET-MAD and D3(BJ) (109 atoms): 3,388 s on 16 vCPUs (AMD EPYC).", "r²SCAN+rVV10 search for saddles and their ends in the DFT code, with the learned potential PET-MAD choosing the steps, 2 runs (109 atoms): 3,642 to 5,872 s each on 32 vCPUs (AMD EPYC, Intel Xeon).", "rev-vdW-DF2 single point of a molecule in the DFT code, with a search for lower electronic states (5 atoms): 57 s on 8 vCPUs (Intel Xeon).", "optB88-vdW single point of a molecule in the DFT code, with a search for lower electronic states (5 atoms): 51 s on 8 vCPUs (Intel Xeon).", "RPBE single point of a molecule in the DFT code, with a search for lower electronic states (5 atoms): 37 s on 8 vCPUs (Intel Xeon).", "rev-vdW-DF2 single point, with a search for lower electronic states (104 atoms): 510 s on 16 vCPUs (AMD EPYC).", "optB88-vdW single point, with a search for lower electronic states (104 atoms): 279 s on 16 vCPUs (AMD EPYC).", "RPBE single point, with a search for lower electronic states (104 atoms): 505 s on 16 vCPUs (AMD EPYC).", "rev-vdW-DF2 single points on 3 structures in the DFT code, with a search for lower electronic states (109 atoms): 1,441 s on 32 vCPUs (AMD EPYC).", "optB88-vdW single points on 3 structures in the DFT code, with a search for lower electronic states (109 atoms): 1,185 s on 32 vCPUs (Intel Xeon).", "RPBE single points on 3 structures in the DFT code, with a search for lower electronic states (109 atoms): 761 s on 32 vCPUs (Intel Xeon).", "r²SCAN+rVV10 force constants by finite differences in the DFT code, 3 runs (109 atoms): 2,474 to 7,347 s each on 32 vCPUs (AMD EPYC, Intel Xeon).", "r²SCAN+rVV10 force constants by finite differences in the DFT code (104 atoms): 356 s on 16 vCPUs (AMD EPYC).", "r²SCAN+rVV10 force constants by finite differences in the DFT code (5 atoms): 106 s on 8 vCPUs (AMD EPYC).", "rev-vdW-DF2 single point, with a search for lower electronic states (109 atoms): 195 s on 32 vCPUs (AMD EPYC).", "optB88-vdW single point, with a search for lower electronic states (109 atoms): 199 s on 32 vCPUs (AMD EPYC).", "RPBE single point, with a search for lower electronic states (109 atoms): 294 s on 32 vCPUs (AMD EPYC)."]}